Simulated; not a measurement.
{"formula": "SrZnSbF", "space_group": "P4/nmm", "property": "elastic stiffness", "method": {"name": "r²SCAN, from the stresses under strains of about 1% with the atoms relaxed, at 0 K", "program": "dft", "known_error": "In our tests of r²SCAN on semiconductors and insulators without moments, the bulk modulus was typically 6% from the measured one (167 crystals), and the shear modulus 4%, mostly too high (57)."}, "notes": ["The constants are the independent ones, in Voigt's notation, with x along a and y in the plane of a and b.", "The first three moduli are a polycrystal's, as Hill's means of Reuss's and Voigt's bounds, and they give the sound speeds and the Debye temperature. The hydrostatic bulk modulus is a single crystal's, in the limit of zero pressure. The minimum conductivity is Cahill's estimate of what vibrations alone would carry in the same solid fully disordered, at high temperature, and isn't the crystal's.", "An elastically stable crystal can still have unstable vibrations.", "The values leave out spin–orbit coupling.", "The remaining notes are on the crystal's structure and ground state.", "With spin–orbit coupling a gap in r²SCAN is usually too narrow, so it needn't be nearer the real one than the gap without."], "caution": "The crystal's structure or ground state is in some doubt; see the notes after the results.", "structure": {"origin_choice": 2, "cell": {"a": 4.296, "c": 9.467}, "sites": [["Sr", "2c", 0.25, 0.25, 0.3619], ["Zn", "2a", 0.75, 0.25, 0], ["Sb", "2c", 0.25, 0.25, 0.8227], ["F", "2b", 0.75, 0.25, 0.5]], "relaxed_in": "r²SCAN", "starting_structure": "a calculated one from the Materials Project"}, "values": {"bulk_modulus_GPa": 51.2, "shear_modulus_GPa": 18.6, "young_modulus_GPa": 49.8, "poisson_ratio": 0.34, "elastically_stable": true, "elastic_constants_GPa": {"C11": 114, "C12": 18.8, "C13": 34.4, "C33": 65.3, "C44": 10.9, "C66": 16.1}, "density_g_per_cm3": 5.58, "hydrostatic_bulk_modulus_GPa": 50.2, "bulk_modulus_bounds_GPa": [50.2, 52.1], "shear_modulus_bounds_GPa": [15.9, 21.3], "universal_anisotropy_index": 1.8, "bulk_over_shear_modulus": 2.75, "young_moduli_along_x_y_z_GPa": [96.3, 96.3, 47.5], "linear_compressibilities_along_x_y_z_per_TPa": [4.88, 4.88, 10.2], "longitudinal_sound_speed_km_per_s": 3.69, "transverse_sound_speed_km_per_s": 1.83, "mean_sound_speed_km_per_s": 2.05, "debye_temperature_K": 218, "minimum_lattice_thermal_conductivity_W_per_m_K": 0.52}, "ground_state": {"method": "r²SCAN", "program": "dft", "energy_above_hull_meV_per_atom": 0, "magnetic_order": "none"}, "notes_on_the_results": {"notes": ["The remaining notes are on the crystal's structure and ground state.", "In r²SCAN, a gap as narrow as this crystal's is often half the real one, or less."]}, "run_times": {"this_property": ["r²SCAN relaxation in a fixed cell for the elastic constants, 5 runs (8 atoms, 1,792 k-points): from 10 s (1 step) to 2.0 min (5 steps) on 16 vCPUs (AMD EPYC), summing to 5.2 min.", "r²SCAN single point for the elastic constants (8 atoms, 1,792 k-points): 6 s on 16 vCPUs (AMD EPYC).", "Together these used 86 vCPU-minutes."]}}